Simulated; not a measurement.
{"formula": "BaSi2", "space_group": "Pnma", "property": "elastic stiffness", "method": {"name": "r²SCAN, from the stresses under strains of about 1% with the atoms relaxed, at 0 K", "program": "dft", "known_error": "In our tests of r²SCAN on semiconductors and insulators without moments, the bulk modulus was typically 6% from the measured one (167 crystals), and the shear modulus 4%, mostly too high (57)."}, "notes": ["The constants are the independent ones, in Voigt's notation, with x along a and y in the plane of a and b.", "The first three moduli are a polycrystal's, as Hill's means of Reuss's and Voigt's bounds, and they give the sound speeds and the Debye temperature. The hydrostatic bulk modulus is a single crystal's, in the limit of zero pressure. The minimum conductivity is Cahill's estimate of what vibrations alone would carry in the same solid fully disordered, at high temperature, and isn't the crystal's.", "An elastically stable crystal can still have unstable vibrations."], "caution": "The crystal's structure or ground state is in some doubt; see the notes after the results.", "values": {"bulk_modulus_GPa": 33.9, "shear_modulus_GPa": 20.6, "young_modulus_GPa": 51.4, "poisson_ratio": 0.25, "elastically_stable": true, "elastic_constants_GPa": {"C11": 47.7, "C12": 22.4, "C13": 23.2, "C22": 65.5, "C23": 20.4, "C33": 62.3, "C44": 20.9, "C55": 24.1, "C66": 23.4}, "density_g_per_cm3": 3.63, "hydrostatic_bulk_modulus_GPa": 33.7, "bulk_modulus_bounds_GPa": [33.7, 34.2], "shear_modulus_bounds_GPa": [20.2, 21.0], "universal_anisotropy_index": 0.2, "bulk_over_shear_modulus": 1.65, "young_moduli_along_x_y_z_GPa": [35.3, 53.2, 49.4], "linear_compressibilities_along_x_y_z_per_TPa": [13.0, 8.17, 8.55], "longitudinal_sound_speed_km_per_s": 4.11, "transverse_sound_speed_km_per_s": 2.38, "mean_sound_speed_km_per_s": 2.64, "debye_temperature_K": 255, "minimum_lattice_thermal_conductivity_W_per_m_K": 0.52}, "measured": ["The measured bulk modulus is 27.9 GPa (quoted by Wang et al., Physical Review B, 2015).", "The measured longitudinal speed of sound is 4.1 km/s (quoted by Deng et al., Thin Solid Films, 2018).", "Crystals usually soften as they warm, so a modulus that is measured at room temperature tends to lie below the true one at 0 K.", "Measured: Debye temperature 260 K.", "Measured: density 3.54 g/cm³ (orthorhombic BaSi2 type).", "Measured: density 3.68 g/cm³ (orthorhombic BaSi2 type)."], "structure": {"cell": {"a": 9.019, "b": 6.762, "c": 11.604}, "sites": [["Ba", "4c", 0.0142, 0.25, 0.1922], ["Ba", "4c", 0.3418, 0.25, 0.9047], ["Si", "4c", 0.1981, 0.25, 0.4668], ["Si", "4c", 0.4141, 0.25, 0.5897], ["Si", "8d", 0.1948, 0.0733, 0.6446]], "relaxed_in": "r²SCAN", "starting_structure": "a measured one from the Crystallography Open Database"}, "ground_state": {"method": "r²SCAN", "program": "dft", "energy_above_hull_meV_per_atom": 0, "magnetic_order": "none"}, "notes_on_the_results": {"notes": ["The remaining notes are on the crystal's structure and ground state.", "The crystal's relaxation moved far from the starting structure.", "At its size, the gap in r²SCAN is typically 20 to 40% too narrow, by our tests, and can be under half the real one."]}, "run_times": {"this_property": ["r²SCAN relaxation in a fixed cell for the elastic constants, 7 runs (24 atoms, 36 k-points): from 11 s (3 steps) to 23 s (4 steps) on 16 vCPUs (AMD EPYC), summing to 2.3 min."]}}